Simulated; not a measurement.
{"formula": "Ti3MoIr2", "space_group": "Cmmm", "property": "Bader charges", "method": {"name": "r²SCAN, with Bader's analysis of the density", "program": "our DFT code", "known_error": "In our tests on over 100 crystals, our DFT code's and VASP's mean charges of an element differed by 0.01 e in the median, and by about 0.3 e at most, in perchlorates, where our DFT code's match a calculation with all the electrons."}, "notes": ["Sites are numbered by element in the order of the structure's list, and are given only where an element's atoms differ by 0.05 e or more.", "A Bader charge is not an oxidation state: in a salt it's usually smaller, and in an alloy it also counts how the atoms share the space.", "Our own script averages the atoms' charges, and gives any maximum of the density on a bond between two like atoms of a non-metal or metalloid to those atoms.", "Electrons between the atoms, as in an electride, count as an atom's unless the density has a maximum there.", "The values leave out spin–orbit coupling."], "structure": {"cell": {"a": 4.401, "b": 13.165, "c": 3.099}, "sites": [["Ti", "2a", 0, 0, 0], ["Ti", "4i", 0, 0.3368, 0], ["Mo", "2c", 0.5, 0, 0.5], ["Ir", "4j", 0, 0.1683, 0.5]], "relaxed_in": "r²SCAN", "starting_structure": "a calculated one from the Alexandria database"}, "values": {"mean_charges_e": {"Ti": 1.42, "Mo": -0.72, "Ir": -1.77}, "charges_of_unlike_sites_e": {"Ti1": 1.36, "Ti2": 1.45}, "mean_basin_volumes_Å3": {"Ti": 9.2, "Mo": 18.4, "Ir": 21.9}}, "ground_state": {"method": "r²SCAN", "program": "our DFT code", "energy_above_hull_meV_per_atom": 0, "magnetic_order": "none"}, "run_times": {"this_property": ["Our DFT code, r²SCAN single point with Bader charges (6 atoms, 972 k-points): 24 s on 4 vCPUs (AMD EPYC)."]}}